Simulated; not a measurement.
{"material": "P4/mmm CoPt(100) on Pm-3m HfRu(110)", "family": "joints between two conductors", "design": {"substrate": "HfRu", "film": "CoPt", "fit": 1}, "method": "One abrupt interface between two stoichiometric slabs in vacuum, at 0 K, with the film strained to the substrate. Indices are on the axes of each space group's standard setting. Each crystal was relaxed beforehand in r²SCAN+rVV10 in VASP. The learned potential PET-MAD ranked its faces and endings, and with D3 chose the arrangement, and but for magnetic metals and some other magnets set the film's thinning and inner displacements and each slab's far face, which DFT holds as they are. r²SCAN+rVV10 in our DFT code (PAW, 480 eV, dipole correction) relaxed up to 6 Å on each side of the interface, and the same atoms of each slab alone, for up to three pairs of endings. The values are those of the pair with the highest work of separation less the cost of its two cuts, which is the potential's less what the bare slabs gain in DFT.", "check_against_measurements": {"summary": "The works were compared with published values for 30 pairs. The 6 pairs of solid elements, whose values rest on estimated surface energies, were 0.27 J/m² off (root mean square), but the 24 of a metal on a carbide, nitride or boride, mostly measured as liquid drops and then raised by 28% (the median by which the solid metals' calculated surface energies exceed their liquids' measured surface tensions), were 1.3 J/m² too high on average, and their differences hardly beat predicting none (1.15 against 1.26 J/m²). The work functions of 41 faces, nearly all of elements, were 0.31 eV off, and 0.11 eV too low on average. Works between other compounds, and the distance, are unchecked. About a fifth of the library was added after this comparison: most of its magnets, ordered alloys and semimetals, every crystal of over 24 atoms, and those with Pr, Nd or a noble gas.", "properties": {"work of separation": {"bar": "missed, with an error in a change of 1.18 J/m², against a bar of 0.45 and 1.44 for predicting no change", "least_change_taken_as_resolved": "1.45 J/m²"}, "contact potential": {"bar": "missed, with an error in a change of 0.41 eV, against a bar of 0.30 and 0.82 for predicting no change", "least_change_taken_as_resolved": "0.45 eV"}}}, "warnings": ["Nothing tests how far the two crystals would react in time, or whether this interface could be grown. Other faces, endings or oxygen contents can give very different values."], "substrate": {"formula": "HfRu", "space_group": "Pm-3m", "lattice_lengths_A": [3.219, 3.219, 3.219], "face": "(110)", "cells_in_the_ending": 1, "outer_planes_before_relaxing": "HfRu, HfRu at 2.3 Å", "on_the_relaxed_bare_face": "each element's outermost atom lies at a depth of 0.0 Å for Hf and 0.2 Å for Ru", "bare_work_function_eV": 4.48}, "film": {"formula": "CoPt", "space_group": "P4/mmm", "lattice_lengths_A": [2.672, 2.672, 3.711], "face": "(100)", "cells_in_the_ending": 1, "outer_planes_before_relaxing": "Pt, Co at 1.3 Å, Pt at 2.7 Å", "on_the_relaxed_bare_face": "each element's outermost atom lies at a depth of 0.0 Å for Pt and 1.3 Å for Co", "note": "The lattice lengths are the unstrained crystal's, and the bare levels the strained film's.", "bare_work_function_eV": 4.73}, "fit": "3 cells of CoPt(100) on 2 of HfRu(110), with [011] along [1-10], in 29.3 Å² and 54 atoms; the film is strained by +0.2% and −1.6% in the plane and +0.8% along its normal", "values": {"work_of_separation_J_per_m2": 4.89, "shortest_distance_across_A": 2.62, "contact_potential_eV": 0.24}, "standard_errors": {}, "definitions": {"work_of_separation_J_per_m2": "The energy to part the interface into two relaxed slabs, with the film still strained.", "shortest_distance_across_A": "The shortest distance between an atom of the substrate and one of the film.", "contact_potential_eV": "The film's work function less the substrate's, on the bare faces that join."}, "search": ["the learned potential PET-MAD, with D3's dispersion, relaxed 32 placings of 2 pairs of endings, and has a work of separation of 5.53 J/m² for this one", "HfRu ends, before relaxing and in one cell of its face, in HfRu, HfRu at 2.3 Å", "CoPt ends, before relaxing and in one cell of its face, in Pt, Co at 1.3 Å, Pt at 2.7 Å", "CoPt's (100) is (110) on the fcc-like axes that are often used for it", "the potential has no spin, and was given Ni in place of Co", "in the search, ferromagnetic CoPt kept its bulk's structure throughout"], "other_endings": ["in the same DFT with CoPt ending in Co, Pt at 1.3 Å, Co at 2.7 Å, which ranks 0.44 J/m² behind: contact potential −0.02 eV and work of separation 4.14 J/m², with a bare work function of 4.46 eV for CoPt and Co–Hf nearest across (its joined cell's furthest atom, of Hf, moved 0.25 Å)"], "bonding": "shortest distance across 2.62 Å (Pt–Hf, the film's atom first); contacts within 1.17 times their covalent radii and 0.7 Å of both atoms' shortest: Pt–Hf 20.5 per nm² at 2.62–2.88 Å, Pt–Ru 13.6 per nm² at 2.73–2.75 Å, Co–Hf 3.4 per nm² at 3.19 Å", "structure": {"cell_A": [[0.0, 4.553, 0.0], [-6.439, 0.0, 0.0], [0.0, 0.0, 40.32]], "symbols": "Hf Ru Hf Ru Hf Ru Hf Ru Hf Ru Hf Ru Hf Ru Hf Ru Hf Ru Hf Ru Hf Ru Hf Ru Co Pt Co Pt Co Pt Co Pt Co Pt Co Pt Co Pt Co Pt Co Pt Co Pt Co Pt Co Pt Co Pt Co Pt Co Pt", "substrate_atoms": 24, "positions_from_the_learned_potential_A": [[-3.21, 2.28, 7.32], [-1.6, 4.55, 7.55], [-3.22, 4.55, 9.62], [-1.61, 2.27, 9.66], [-3.22, 2.28, 11.95], [-1.61, 0.0, 11.95], [-3.22, 0.0, 14.25], [-1.62, 2.28, 14.21], [-3.22, 2.28, 16.62], [-1.63, 0.02, 16.48], [-3.22, 0.0, 19.19], [-1.56, 2.33, 18.69], [-6.43, 2.28, 7.32], [-4.82, 4.55, 7.55], [-6.44, 4.55, 9.62], [-4.83, 2.27, 9.66], [0.0, 2.28, 11.95], [-4.83, 0.0, 11.95], [-0.0, 0.0, 14.21], [-4.82, 2.27, 14.22], [-6.44, 2.28, 16.46], [-4.81, 4.54, 16.48], [-6.43, 0.01, 18.64], [-4.87, 2.23, 18.69], [-3.22, 0.0, 33.0], [-3.22, 2.28, 31.65], [-3.22, 0.0, 30.3], [-3.22, 2.28, 28.96], [-3.22, 0.0, 27.61], [-3.22, 2.28, 26.26], [-3.22, 0.0, 24.92], [-3.22, 2.28, 23.57], [-3.22, 0.0, 22.22], [-3.22, 2.28, 20.88], [-5.37, 1.52, 33.0], [-5.37, 3.8, 31.65], [-5.37, 1.52, 30.3], [-5.37, 3.8, 28.96], [-5.37, 1.52, 27.61], [-5.37, 3.8, 26.26], [-5.37, 1.52, 24.92], [-5.37, 3.8, 23.57], [-5.37, 1.52, 22.22], [-5.37, 3.8, 20.88], [-1.07, 3.04, 33.0], [-1.07, 0.76, 31.65], [-1.07, 3.04, 30.3], [-1.07, 0.76, 28.96], [-1.07, 3.04, 27.61], [-1.07, 0.76, 26.26], [-1.07, 3.04, 24.92], [-1.07, 0.76, 23.57], [-1.07, 3.04, 22.22], [-1.07, 0.76, 20.88]], "relaxed_positions_A": [[-3.21, 2.28, 7.32], [-1.6, 4.55, 7.55], [-3.22, 4.55, 9.62], [-1.61, 2.27, 9.66], [-3.22, 2.28, 11.95], [-1.61, 0.0, 11.95], [-3.22, 0.0, 14.24], [-1.62, 2.28, 14.21], [-3.22, 2.28, 16.61], [-1.63, 0.01, 16.47], [-3.22, 0.0, 19.08], [-1.54, 2.31, 18.69], [-6.43, 2.28, 7.32], [-4.82, 4.55, 7.55], [-6.44, 4.55, 9.62], [-4.83, 2.27, 9.66], [0.0, 2.28, 11.95], [-4.83, 0.0, 11.95], [0.0, 0.0, 14.2], [-4.82, 2.28, 14.21], [-6.44, 2.28, 16.44], [-4.81, 4.55, 16.47], [-6.44, 0.0, 18.64], [-4.89, 2.24, 18.69], [-3.22, 0.0, 32.97], [-3.22, 2.28, 31.63], [-3.22, 0.0, 30.28], [-3.22, 2.28, 28.93], [-3.22, 0.0, 27.59], [-3.22, 2.28, 26.24], [-3.22, 0.0, 24.93], [-3.22, 2.28, 23.55], [-3.22, 0.0, 22.27], [-3.22, 2.28, 20.84], [-5.37, 1.52, 32.97], [-5.37, 3.8, 31.63], [-5.37, 1.52, 30.28], [-5.37, 3.8, 28.93], [-5.37, 1.52, 27.59], [-5.37, 3.8, 26.24], [-5.36, 1.52, 24.92], [-5.37, 3.8, 23.57], [-5.37, 1.54, 22.26], [-5.31, 3.83, 20.89], [-1.07, 3.04, 32.97], [-1.07, 0.76, 31.63], [-1.07, 3.04, 30.28], [-1.07, 0.76, 28.93], [-1.07, 3.04, 27.59], [-1.07, 0.76, 26.24], [-1.08, 3.04, 24.91], [-1.06, 0.76, 23.57], [-1.06, 3.02, 22.26], [-1.12, 0.73, 20.89]], "largest_force_eV_per_A": 0.03}, "run_times": ["structure search with the learned potential PET-MAD and D3 (54 atoms): 100 s on 16 vCPUs (AMD EPYC).", "r²SCAN+rVV10 relaxation of a slab in our DFT code, 4 runs (24 to 54 atoms): 56 to 1,643 s each on 16 vCPUs (AMD EPYC, Intel Xeon).", "r²SCAN+rVV10 single point of a slab in our DFT code, 5 runs (24 to 54 atoms): 33 to 991 s each on 16 vCPUs (AMD EPYC, Intel Xeon).", "r²SCAN+rVV10 relaxation of a slab in our DFT code (30 atoms): 1,133 s on 16 vCPUs (AMD EPYC)."]}